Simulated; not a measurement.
{"material": "amorphous Ga₀.₆Si₀.₄O₁.₄₆N₀.₁₆ on 4H-SiC", "family": "amorphous insulators on GaN and silicon carbide", "design": {"channel": "4H-SiC", "host": "Ga", "guest": "Si", "share": 0.4, "nitrogen": 0.1}, "what": "one periodic stack of amorphous Ga₀.₆Si₀.₄O₁.₄₆N₀.₁₆ and 4H-SiC(0001), with two interfaces", "formula": "Ga26C120H24N8O73Si137", "method": "Quenched from the melt with the learned potential PET-MAD, and partly relaxed in r²SCAN with the channel's inner planes held. The barriers use this stack's line-up, HSE06 edges for the channel, and dielectric-dependent PBE0 edges for the vibrating glass. The channel is two mirrored halves, whose backs are capped with hydrogen and face each other across a gap.", "check_against_measurements": {"summary": "Barriers for holes were compared with 18 photoemission values from three groups, mostly of simple oxides on GaN. A change of insulator within one group's values was 0.63 eV off, against 1.03 eV for predicting no change, but among the metal oxides alone it was hardly better than predicting no change. Barriers for electrons failed the same check (1.6 eV off, no better than no change), and oxynitrides, the interface's own dipole and the other properties are unchecked.", "properties": {"barrier for holes": {"bar": "missed, with an error in a change of 0.63 eV, where 0.5 was allowed and predicting no change gives 1.03", "least_change_taken_as_resolved": "0.65 eV"}}, "failed": {"barrier for electrons": "an error in a change of 1.63 eV, against a bar of 0.50 and 1.60 for predicting no change"}}, "known_limit": "Against 12 measured cases on GaN and SiC, ten of this method's conduction edges were within about 0.8 eV, as often high as low. MgO's was about 3 eV too low, and that of an oxide of Al and Ti 1.5 eV too high. So a change in the barrier for electrons between insulators was no better than predicting none.", "caveats": ["By our own rule, a cell is partly crystallised if its cations' strongest Bragg peak is over half a perfect crystal's. Glassy ones have 0.15 to 0.4 of it, and some lie between.", "The hybrid's gaps of these glasses can miss those of real films by about 2 eV either way. Silica's is 9.9 eV against a measured 8.9 (Afanas'ev and Stesmans, 2000), and MgO's barriers on GaN are 2.3 eV for holes and 0.1 for electrons, against a measured 1.2 and 2.8 (Supardan and colleagues, 2019)."], "quench_ps": 14.1, "partly_crystallised": false, "strongest_bragg_peak_of_the_cations": 0.297, "barriers_ev": {"electrons": 0.113, "holes": 2.461}, "r2scan_gap_at_one_k_point_ev": 2.045, "largest_force_left_ev_angstrom": 0.105, "structure_from_learned_potential": {"lattice_angstrom": [[9.228, 5.328, 0.0], [-9.228, 5.328, 0.0], [0.0, 0.0, 47.25]], "sites_fractional": [["Si", 0.0047, 0.4999, 0.5784], ["Si", 0.1665, 0.8317, 0.5802], ["Si", 0.0017, 0.9986, 0.5824], ["Si", 0.1702, 0.3325, 0.5797], ["Si", 0.337, 0.6643, 0.5793], ["Si", 0.3322, 0.1657, 0.5784], ["Si", 0.5024, 0.5021, 0.5801], ["Si", 0.6671, 0.8378, 0.5815], ["Si", 0.4985, 0.9995, 0.5777], ["Si", 0.6632, 0.3293, 0.5783], ["Si", 0.8319, 0.6647, 0.5814], ["Si", 0.8369, 0.1728, 0.5813], ["C", 0.1696, 0.6675, 0.5661], ["C", 0.3311, 0.9989, 0.5657], ["C", 0.1655, 0.1639, 0.5669], ["C", 0.336, 0.4982, 0.5661], ["C", 0.5019, 0.8344, 0.5664], ["C", 0.5, 0.3342, 0.5662], ["C", 0.6686, 0.6702, 0.5676], ["C", 0.8359, 0.0031, 0.5688], ["C", 0.6682, 0.1666, 0.5662], ["C", 0.8324, 0.4976, 0.5675], ["C", 0.9985, 0.8313, 0.568], ["C", 0.0031, 0.3332, 0.5663], ["Si", 0.1674, 0.667, 0.5265], ["Si", 0.3323, 0.9993, 0.5262], ["Si", 0.1659, 0.1658, 0.5268], ["Si", 0.3338, 0.4996, 0.5266], ["Si", 0.5006, 0.8333, 0.5266], ["Si", 0.4999, 0.3337, 0.5263], ["Si", 0.6671, 0.6679, 0.5273], ["Si", 0.8339, 0.0005, 0.5277], ["Si", 0.6674, 0.1669, 0.5263], ["Si", 0.8329, 0.4997, 0.5268], ["Si", 0.9993, 0.833, 0.5274], ["Si", 0.0006, 0.3331, 0.5266], ["C", 0.1667, 0.5, 0.5135], ["C", 0.3333, 0.8333, 0.5135], ["C", 0.1667, 1.0, 0.5135], ["C", 0.3333, 0.3333, 0.5135], ["C", 0.5, 0.6667, 0.5135], ["C", 0.5, 0.1667, 0.5135], ["C", 0.6667, 0.5, 0.5135], ["C", 0.8333, 0.8333, 0.5135], ["C", 0.6667, 1.0, 0.5135], ["C", 0.8333, 0.3333, 0.5135], ["C", 0.0, 0.6667, 0.5135], ["C", 0.0, 0.1667, 0.5135], ["Si", 0.1667, 0.5, 0.4734], ["Si", 0.3333, 0.8333, 0.4734], ["Si", 0.1667, 1.0, 0.4734], ["Si", 0.3333, 0.3333, 0.4734], ["Si", 0.5, 0.6667, 0.4734], ["Si", 0.5, 0.1667, 0.4734], ["Si", 0.6667, 0.5, 0.4734], ["Si", 0.8333, 0.8333, 0.4734], ["Si", 0.6667, 1.0, 0.4734], ["Si", 0.8333, 0.3333, 0.4734], ["Si", 0.0, 0.6667, 0.4734], ["Si", 0.0, 0.1667, 0.4734], ["C", 0.1667, 0.6667, 0.4601], ["C", 0.3333, 0.0, 0.4601], ["C", 0.1667, 0.1667, 0.4601], ["C", 0.3333, 0.5, 0.4601], ["C", 0.5, 0.8333, 0.4601], ["C", 0.5, 0.3333, 0.4601], ["C", 0.6667, 0.6667, 0.4601], ["C", 0.8333, 0.0, 0.4601], ["C", 0.6667, 0.1667, 0.4601], ["C", 0.8333, 0.5, 0.4601], ["C", 0.0, 0.8333, 0.4601], ["C", 0.0, 0.3333, 0.4601], ["Si", 0.1667, 0.6667, 0.4201], ["Si", 0.3333, 0.0, 0.4201], ["Si", 0.1667, 0.1667, 0.4201], ["Si", 0.3333, 0.5, 0.4201], ["Si", 0.5, 0.8333, 0.4201], ["Si", 0.5, 0.3333, 0.4201], ["Si", 0.6667, 0.6667, 0.4201], ["Si", 0.8333, 0.0, 0.4201], ["Si", 0.6667, 0.1667, 0.4201], ["Si", 0.8333, 0.5, 0.4201], ["Si", 0.0, 0.8333, 0.4201], ["Si", 0.0, 0.3333, 0.4201], ["C", 1.0, 0.5, 0.4069], ["C", 0.1667, 0.8333, 0.4069], ["C", 0.0, 0.0, 0.4069], ["C", 0.1667, 0.3333, 0.4069], ["C", 0.3333, 0.6667, 0.4069], ["C", 0.3333, 0.1667, 0.4069], ["C", 0.5, 0.5, 0.4069], ["C", 0.6667, 0.8333, 0.4069], ["C", 0.5, 1.0, 0.4069], ["C", 0.6667, 0.3333, 0.4069], ["C", 0.8333, 0.6667, 0.4069], ["C", 0.8333, 0.1667, 0.4069], ["Si", 1.0, 0.5, 0.3668], ["Si", 0.1667, 0.8333, 0.3668], ["Si", 0.0, 0.0, 0.3668], ["Si", 0.1667, 0.3333, 0.3668], ["Si", 0.3333, 0.6667, 0.3668], ["Si", 0.3333, 0.1667, 0.3668], ["Si", 0.5, 0.5, 0.3668], ["Si", 0.6667, 0.8333, 0.3668], ["Si", 0.5, 1.0, 0.3668], ["Si", 0.6667, 0.3333, 0.3668], ["Si", 0.8333, 0.6667, 0.3668], ["Si", 0.8333, 0.1667, 0.3668], ["C", 0.1667, 0.6667, 0.3535], ["C", 0.3333, 0.0, 0.3535], ["C", 0.1667, 0.1667, 0.3535], ["C", 0.3333, 0.5, 0.3535], ["C", 0.5, 0.8333, 0.3535], ["C", 0.5, 0.3333, 0.3535], ["C", 0.6667, 0.6667, 0.3535], ["C", 0.8333, 0.0, 0.3535], ["C", 0.6667, 0.1667, 0.3535], ["C", 0.8333, 0.5, 0.3535], ["C", 0.0, 0.8333, 0.3535], ["C", 0.0, 0.3333, 0.3535], ["H", 0.1667, 0.6667, 0.3308], ["H", 0.3333, 0.0, 0.3308], ["H", 0.1667, 0.1667, 0.3308], ["H", 0.3333, 0.5, 0.3308], ["H", 0.5, 0.8333, 0.3308], ["H", 0.5, 0.3333, 0.3308], ["H", 0.6667, 0.6667, 0.3308], ["H", 0.8333, 0.0, 0.3308], ["H", 0.6667, 0.1667, 0.3308], ["H", 0.8333, 0.5, 0.3308], ["H", 0.0, 0.8333, 0.3308], ["H", 0.0, 0.3333, 0.3308], ["Si", 0.9979, 0.5014, 0.9989], ["Si", 0.1695, 0.8419, 0.0003], ["Si", 0.9998, 0.0062, 0.9993], ["Si", 0.165, 0.3347, 0.0002], ["Si", 0.331, 0.6674, 0.998], ["Si", 0.3379, 0.1719, 0.0007], ["Si", 0.5022, 0.4986, 0.9983], ["Si", 0.6671, 0.8387, 0.9986], ["Si", 0.4974, 0.0006, 0.0019], ["Si", 0.6687, 0.338, 0.0014], ["Si", 0.8411, 0.6701, 0.9972], ["Si", 0.8336, 0.1695, 0.0024], ["C", 0.1667, 0.6709, 0.0121], ["C", 0.3344, 0.0039, 0.0145], ["C", 0.1685, 0.1694, 0.0131], ["C", 0.335, 0.5021, 0.0114], ["C", 0.4984, 0.8333, 0.0128], ["C", 0.5015, 0.3367, 0.0145], ["C", 0.6696, 0.6697, 0.0103], ["C", 0.8329, 0.0013, 0.014], ["C", 0.6654, 0.1677, 0.0135], ["C", 0.8348, 0.5037, 0.0135], ["C", 0.0016, 0.8393, 0.0122], ["C", 0.0009, 0.3375, 0.0141], ["Si", 0.1666, 0.6673, 0.0527], ["Si", 0.3332, 0.0005, 0.054], ["Si", 0.1668, 0.167, 0.0532], ["Si", 0.3338, 0.5004, 0.0525], ["Si", 0.4994, 0.8327, 0.0531], ["Si", 0.5001, 0.3343, 0.0537], ["Si", 0.6674, 0.667, 0.0519], ["Si", 0.8333, 0.9996, 0.0535], ["Si", 0.6664, 0.1668, 0.0537], ["Si", 0.8338, 0.5012, 0.0531], ["Si", 0.9999, 0.8343, 0.0527], ["Si", 0.0004, 0.3345, 0.0536], ["C", 0.1667, 0.5, 0.0665], ["C", 0.3333, 0.8333, 0.0665], ["C", 0.1667, 1.0, 0.0665], ["C", 0.3333, 0.3333, 0.0665], ["C", 0.5, 0.6667, 0.0665], ["C", 0.5, 0.1667, 0.0665], ["C", 0.6667, 0.5, 0.0665], ["C", 0.8333, 0.8333, 0.0665], ["C", 0.6667, 1.0, 0.0665], ["C", 0.8333, 0.3333, 0.0665], ["C", 0.0, 0.6667, 0.0665], ["C", 0.0, 0.1667, 0.0665], ["Si", 0.1667, 0.5, 0.1066], ["Si", 0.3333, 0.8333, 0.1066], ["Si", 0.1667, 1.0, 0.1066], ["Si", 0.3333, 0.3333, 0.1066], ["Si", 0.5, 0.6667, 0.1066], ["Si", 0.5, 0.1667, 0.1066], ["Si", 0.6667, 0.5, 0.1066], ["Si", 0.8333, 0.8333, 0.1066], ["Si", 0.6667, 1.0, 0.1066], ["Si", 0.8333, 0.3333, 0.1066], ["Si", 0.0, 0.6667, 0.1066], ["Si", 0.0, 0.1667, 0.1066], ["C", 0.1667, 0.6667, 0.1199], ["C", 0.3333, 0.0, 0.1199], ["C", 0.1667, 0.1667, 0.1199], ["C", 0.3333, 0.5, 0.1199], ["C", 0.5, 0.8333, 0.1199], ["C", 0.5, 0.3333, 0.1199], ["C", 0.6667, 0.6667, 0.1199], ["C", 0.8333, 0.0, 0.1199], ["C", 0.6667, 0.1667, 0.1199], ["C", 0.8333, 0.5, 0.1199], ["C", 0.0, 0.8333, 0.1199], ["C", 0.0, 0.3333, 0.1199], ["Si", 0.1667, 0.6667, 0.1599], ["Si", 0.3333, 0.0, 0.1599], ["Si", 0.1667, 0.1667, 0.1599], ["Si", 0.3333, 0.5, 0.1599], ["Si", 0.5, 0.8333, 0.1599], ["Si", 0.5, 0.3333, 0.1599], ["Si", 0.6667, 0.6667, 0.1599], ["Si", 0.8333, 0.0, 0.1599], ["Si", 0.6667, 0.1667, 0.1599], ["Si", 0.8333, 0.5, 0.1599], ["Si", 0.0, 0.8333, 0.1599], ["Si", 0.0, 0.3333, 0.1599], ["C", 1.0, 0.5, 0.1731], ["C", 0.1667, 0.8333, 0.1731], ["C", 0.0, 0.0, 0.1731], ["C", 0.1667, 0.3333, 0.1731], ["C", 0.3333, 0.6667, 0.1731], ["C", 0.3333, 0.1667, 0.1731], ["C", 0.5, 0.5, 0.1731], ["C", 0.6667, 0.8333, 0.1731], ["C", 0.5, 1.0, 0.1731], ["C", 0.6667, 0.3333, 0.1731], ["C", 0.8333, 0.6667, 0.1731], ["C", 0.8333, 0.1667, 0.1731], ["Si", 1.0, 0.5, 0.2132], ["Si", 0.1667, 0.8333, 0.2132], ["Si", 0.0, 0.0, 0.2132], ["Si", 0.1667, 0.3333, 0.2132], ["Si", 0.3333, 0.6667, 0.2132], ["Si", 0.3333, 0.1667, 0.2132], ["Si", 0.5, 0.5, 0.2132], ["Si", 0.6667, 0.8333, 0.2132], ["Si", 0.5, 1.0, 0.2132], ["Si", 0.6667, 0.3333, 0.2132], ["Si", 0.8333, 0.6667, 0.2132], ["Si", 0.8333, 0.1667, 0.2132], ["C", 0.1667, 0.6667, 0.2265], ["C", 0.3333, 0.0, 0.2265], ["C", 0.1667, 0.1667, 0.2265], ["C", 0.3333, 0.5, 0.2265], ["C", 0.5, 0.8333, 0.2265], ["C", 0.5, 0.3333, 0.2265], ["C", 0.6667, 0.6667, 0.2265], ["C", 0.8333, 0.0, 0.2265], ["C", 0.6667, 0.1667, 0.2265], ["C", 0.8333, 0.5, 0.2265], ["C", 0.0, 0.8333, 0.2265], ["C", 0.0, 0.3333, 0.2265], ["H", 0.1667, 0.6667, 0.2491], ["H", 0.3333, 0.0, 0.2491], ["H", 0.1667, 0.1667, 0.2491], ["H", 0.3333, 0.5, 0.2491], ["H", 0.5, 0.8333, 0.2491], ["H", 0.5, 0.3333, 0.2491], ["H", 0.6667, 0.6667, 0.2491], ["H", 0.8333, 0.0, 0.2491], ["H", 0.6667, 0.1667, 0.2491], ["H", 0.8333, 0.5, 0.2491], ["H", 0.0, 0.8333, 0.2491], ["H", 0.0, 0.3333, 0.2491], ["O", 0.4178, 0.031, 0.8017], ["Si", 0.6769, 0.2786, 0.8378], ["O", 0.6627, 0.1984, 0.6976], ["O", 0.4188, 0.9239, 0.698], ["Ga", 0.5333, 0.1571, 0.9018], ["Si", 0.5499, 0.0659, 0.6795], ["O", 0.5439, 0.5828, 0.7101], ["N", 0.6169, 0.6252, 0.7663], ["O", 0.4017, 0.7163, 0.8024], ["O", 0.0182, 0.5051, 0.6131], ["O", 0.5778, 0.1998, 0.8651], ["Ga", 0.8427, 0.108, 0.8065], ["O", 0.8365, 0.7683, 0.7264], ["Ga", 0.5784, 0.4353, 0.7672], ["Ga", 0.6519, 0.9843, 0.7526], ["O", 0.4202, 0.2602, 0.7721], ["O", 0.6338, 0.3099, 0.6152], ["O", 0.9599, 0.1899, 0.9211], ["Si", 0.5935, 0.6164, 0.863], ["N", 0.3636, 0.1724, 0.9642], ["Si", 0.3524, 0.5828, 0.8251], ["O", 0.9736, 0.9698, 0.8798], ["O", 0.8989, 0.6531, 0.9056], ["O", 0.3308, 0.6675, 0.9636], ["O", 0.5199, 0.7336, 0.6641], ["Ga", 0.9275, 0.3506, 0.6394], ["O", 0.6609, 0.7733, 0.8814], ["Si", 0.3351, 0.0112, 0.9507], ["Ga", 0.1615, 0.2381, 0.8108], ["Ga", 0.9892, 0.6127, 0.6759], ["Ga", 0.0181, 0.8215, 0.7156], ["O", 0.0165, 0.0043, 0.6168], ["O", 0.9961, 0.7892, 0.6748], ["O", 0.8713, 0.6784, 0.9635], ["O", 0.4663, 0.4796, 0.8777], ["O", 0.8426, 0.1695, 0.9678], ["O", 0.5375, 0.6295, 0.8305], ["Ga", 0.1909, 0.6768, 0.6292], ["Ga", 0.5849, 0.7332, 0.7929], ["Ga", 0.5689, 0.8891, 0.8847], ["N", 0.3309, 0.429, 0.6681], ["O", 0.5721, 0.3092, 0.8162], ["O", 0.8387, 0.1949, 0.6155], ["Ga", 0.1687, 0.254, 0.6481], ["Si", 0.5167, 0.3302, 0.9511], ["Ga", 0.1784, 0.4249, 0.6908], ["N", 0.6725, 0.9408, 0.7912], ["O", 0.075, 0.4791, 0.7501], ["O", 0.8431, 0.3572, 0.9043], ["O", 0.162, 0.6878, 0.9231], ["O", 0.6316, 0.0059, 0.6598], ["N", 0.2053, 0.9835, 0.7235], ["O", 0.1801, 0.3325, 0.6139], ["O", 0.0114, 0.2024, 0.7829], ["Si", 0.482, 0.1518, 0.6261], ["Si", 0.6667, 0.7056, 0.7334], ["O", 0.9832, 0.1072, 0.8308], ["O", 0.6606, 0.8478, 0.6162], ["Ga", 0.9895, 0.6357, 0.9407], ["O", 0.5038, 0.0511, 0.7452], ["O", 0.1907, 0.8751, 0.9654], ["O", 0.7077, 0.4148, 0.7464], ["O", 0.2721, 0.4323, 0.8081], ["Si", 0.8341, 0.2016, 0.9029], ["Si", 0.9886, 0.1784, 0.9539], ["O", 0.4768, 0.993, 0.9659], ["Ga", 0.8541, 0.7832, 0.8867], ["Si", 0.6643, 0.8789, 0.65], ["Si", 0.3447, 0.9475, 0.7295], ["Ga", 0.4671, 0.7477, 0.7019], ["O", 0.8238, 0.6502, 0.6161], ["O", 0.1574, 0.2571, 0.871], ["O", 0.4968, 0.0219, 0.6121], ["O", 0.4083, 0.2935, 0.707], ["O", 0.6582, 0.3376, 0.967], ["O", 0.2651, 0.1512, 0.8171], ["Si", 0.414, 0.1806, 0.8024], ["Si", 0.2883, 0.6515, 0.9294], ["O", 0.2708, 0.7873, 0.7447], ["Si", 0.9998, 0.1208, 0.8661], ["O", 0.8455, 0.4525, 0.6575], ["O", 0.6644, 0.8566, 0.9644], ["O", 0.1375, 0.3151, 0.9658], ["O", 0.0353, 0.647, 0.7153], ["Ga", 0.6702, 0.2437, 0.7345], ["O", 0.5447, 0.3198, 0.9182], ["O", 0.505, 0.8924, 0.851], ["O", 0.8228, 0.425, 0.8466], ["O", 0.5011, 0.4664, 0.9638], ["O", 0.9938, 0.5001, 0.965], ["O", 0.3483, 0.1663, 0.6135], ["O", 0.0331, 0.3087, 0.6646], ["O", 0.3607, 0.0143, 0.9177], ["Ga", 0.8259, 0.4917, 0.8818], ["O", 0.7499, 0.6208, 0.8622], ["O", 0.4482, 0.7885, 0.9171], ["O", 0.8007, 0.18, 0.7464], ["O", 0.9951, 0.0345, 0.9647], ["O", 0.6049, 0.4693, 0.6679], ["O", 0.8677, 0.1544, 0.8722], ["Ga", 0.7101, 0.4916, 0.6376], ["O", 0.1259, 0.273, 0.7193], ["Si", 0.4766, 0.4399, 0.6887], ["Ga", 0.5241, 0.9562, 0.8156], ["Ga", 0.2179, 0.1552, 0.7085], ["O", 0.5117, 0.505, 0.6149], ["O", 0.135, 0.0994, 0.6703], ["Ga", 0.4097, 0.5683, 0.6377], ["Si", 0.159, 0.6254, 0.7328], ["O", 0.7195, 0.1709, 0.8202], ["O", 0.1506, 0.611, 0.665], ["O", 0.2837, 0.5749, 0.8552], ["O", 0.2718, 0.6011, 0.7115], ["O", 0.8098, 0.9019, 0.6637], ["O", 0.168, 0.8232, 0.6148], ["Ga", 0.2792, 0.4436, 0.882], ["Ga", 0.9831, 0.9268, 0.6527], ["N", 0.3413, 0.6611, 0.6149], ["Ga", 0.0077, 0.2832, 0.7489], ["Ga", 0.5841, 0.9337, 0.942], ["O", 0.4679, 0.1276, 0.6593], ["N", 0.6137, 0.8339, 0.7284], ["O", 0.2591, 0.5015, 0.9164], ["N", 0.6561, 0.0626, 0.9103]]}, "structure_after_r2scan": {"lattice_angstrom": [[9.228, 5.328, 0.0], [-9.228, 5.328, 0.0], [0.0, 0.0, 47.25]], "sites_fractional": [["Si", 0.0037, 0.4988, 0.5786], ["Si", 0.166, 0.8312, 0.5803], ["Si", 0.0009, 0.9981, 0.5826], ["Si", 0.1696, 0.3317, 0.5798], ["Si", 0.336, 0.6633, 0.5796], ["Si", 0.3317, 0.1646, 0.5785], ["Si", 0.5018, 0.5005, 0.5802], ["Si", 0.6659, 0.8359, 0.5814], ["Si", 0.4979, 0.9984, 0.5777], ["Si", 0.6623, 0.3277, 0.5782], ["Si", 0.8312, 0.6635, 0.5817], ["Si", 0.8355, 0.1711, 0.5812], ["C", 0.1686, 0.6666, 0.5662], ["C", 0.3306, 0.998, 0.5657], ["C", 0.165, 0.1632, 0.5671], ["C", 0.3354, 0.4974, 0.5662], ["C", 0.5009, 0.8333, 0.5665], ["C", 0.4994, 0.333, 0.5662], ["C", 0.668, 0.6689, 0.5677], ["C", 0.8349, 0.0017, 0.5689], ["C", 0.6674, 0.1654, 0.5661], ["C", 0.8318, 0.4966, 0.5678], ["C", 0.9978, 0.8308, 0.5683], ["C", 0.0026, 0.3323, 0.5665], ["Si", 0.1673, 0.6668, 0.5266], ["Si", 0.3321, 0.9991, 0.5263], ["Si", 0.1659, 0.1656, 0.5269], ["Si", 0.3337, 0.4995, 0.5266], ["Si", 0.5003, 0.8332, 0.5267], ["Si", 0.4997, 0.3335, 0.5264], ["Si", 0.6671, 0.6676, 0.5273], ["Si", 0.8337, 0.0003, 0.5277], ["Si", 0.6673, 0.1666, 0.5263], ["Si", 0.8328, 0.4994, 0.5269], ["Si", 0.9991, 0.8329, 0.5275], ["Si", 0.0006, 0.3329, 0.5267], ["C", 0.1667, 0.5, 0.5135], ["C", 0.3333, 0.8333, 0.5135], ["C", 0.1667, 1.0, 0.5135], ["C", 0.3333, 0.3333, 0.5135], ["C", 0.5, 0.6667, 0.5135], ["C", 0.5, 0.1667, 0.5135], ["C", 0.6667, 0.5, 0.5135], ["C", 0.8333, 0.8333, 0.5135], ["C", 0.6667, 1.0, 0.5135], ["C", 0.8333, 0.3333, 0.5135], ["C", 0.0, 0.6667, 0.5135], ["C", 0.0, 0.1667, 0.5135], ["Si", 0.1667, 0.5, 0.4734], ["Si", 0.3333, 0.8333, 0.4734], ["Si", 0.1667, 1.0, 0.4734], ["Si", 0.3333, 0.3333, 0.4734], ["Si", 0.5, 0.6667, 0.4734], ["Si", 0.5, 0.1667, 0.4734], ["Si", 0.6667, 0.5, 0.4734], ["Si", 0.8333, 0.8333, 0.4734], ["Si", 0.6667, 1.0, 0.4734], ["Si", 0.8333, 0.3333, 0.4734], ["Si", 0.0, 0.6667, 0.4734], ["Si", 0.0, 0.1667, 0.4734], ["C", 0.1667, 0.6667, 0.4601], ["C", 0.3333, 0.0, 0.4601], ["C", 0.1667, 0.1667, 0.4601], ["C", 0.3333, 0.5, 0.4601], ["C", 0.5, 0.8333, 0.4601], ["C", 0.5, 0.3333, 0.4601], ["C", 0.6667, 0.6667, 0.4601], ["C", 0.8333, 0.0, 0.4601], ["C", 0.6667, 0.1667, 0.4601], ["C", 0.8333, 0.5, 0.4601], ["C", 0.0, 0.8333, 0.4601], ["C", 0.0, 0.3333, 0.4601], ["Si", 0.1667, 0.6667, 0.4201], ["Si", 0.3333, 0.0, 0.4201], ["Si", 0.1667, 0.1667, 0.4201], ["Si", 0.3333, 0.5, 0.4201], ["Si", 0.5, 0.8333, 0.4201], ["Si", 0.5, 0.3333, 0.4201], ["Si", 0.6667, 0.6667, 0.4201], ["Si", 0.8333, 0.0, 0.4201], ["Si", 0.6667, 0.1667, 0.4201], ["Si", 0.8333, 0.5, 0.4201], ["Si", 0.0, 0.8333, 0.4201], ["Si", 0.0, 0.3333, 0.4201], ["C", 1.0, 0.5, 0.4069], ["C", 0.1667, 0.8333, 0.4069], ["C", 0.0, 0.0, 0.4069], ["C", 0.1667, 0.3333, 0.4069], ["C", 0.3333, 0.6667, 0.4069], ["C", 0.3333, 0.1667, 0.4069], ["C", 0.5, 0.5, 0.4069], ["C", 0.6667, 0.8333, 0.4069], ["C", 0.5, 1.0, 0.4069], ["C", 0.6667, 0.3333, 0.4069], ["C", 0.8333, 0.6667, 0.4069], ["C", 0.8333, 0.1667, 0.4069], ["Si", 1.0, 0.5, 0.3668], ["Si", 0.1667, 0.8333, 0.3668], ["Si", 0.0, 0.0, 0.3668], ["Si", 0.1667, 0.3333, 0.3668], ["Si", 0.3333, 0.6667, 0.3668], ["Si", 0.3333, 0.1667, 0.3668], ["Si", 0.5, 0.5, 0.3668], ["Si", 0.6667, 0.8333, 0.3668], ["Si", 0.5, 1.0, 0.3668], ["Si", 0.6667, 0.3333, 0.3668], ["Si", 0.8333, 0.6667, 0.3668], ["Si", 0.8333, 0.1667, 0.3668], ["C", 0.1667, 0.6667, 0.3535], ["C", 0.3333, 0.0, 0.3535], ["C", 0.1667, 0.1667, 0.3535], ["C", 0.3333, 0.5, 0.3535], ["C", 0.5, 0.8333, 0.3535], ["C", 0.5, 0.3333, 0.3535], ["C", 0.6667, 0.6667, 0.3535], ["C", 0.8333, 0.0, 0.3535], ["C", 0.6667, 0.1667, 0.3535], ["C", 0.8333, 0.5, 0.3535], ["C", 0.0, 0.8333, 0.3535], ["C", 0.0, 0.3333, 0.3535], ["H", 0.1667, 0.6667, 0.3308], ["H", 0.3333, 0.0, 0.3308], ["H", 0.1667, 0.1667, 0.3308], ["H", 0.3333, 0.5, 0.3308], ["H", 0.5, 0.8333, 0.3308], ["H", 0.5, 0.3333, 0.3308], ["H", 0.6667, 0.6667, 0.3308], ["H", 0.8333, 0.0, 0.3308], ["H", 0.6667, 0.1667, 0.3308], ["H", 0.8333, 0.5, 0.3308], ["H", 0.0, 0.8333, 0.3308], ["H", 0.0, 0.3333, 0.3308], ["Si", 0.9962, 0.4988, 0.9992], ["Si", 0.1679, 0.8391, 0.0007], ["Si", 0.998, 0.0028, 0.9998], ["Si", 0.1625, 0.3312, 0.0], ["Si", 0.3286, 0.664, 0.9982], ["Si", 0.3366, 0.1694, 0.0008], ["Si", 0.5008, 0.4958, 0.9982], ["Si", 0.6653, 0.8354, 0.9988], ["Si", 0.4962, 0.998, 0.0021], ["Si", 0.6678, 0.3358, 0.0014], ["Si", 0.8393, 0.6678, 0.9975], ["Si", 0.8321, 0.167, 0.0023], ["C", 0.1653, 0.6684, 0.0122], ["C", 0.3334, 0.0017, 0.0146], ["C", 0.1674, 0.1671, 0.0131], ["C", 0.3332, 0.4991, 0.0112], ["C", 0.4965, 0.8306, 0.0128], ["C", 0.5005, 0.3347, 0.0145], ["C", 0.6679, 0.6671, 0.0104], ["C", 0.8311, 0.9987, 0.014], ["C", 0.6644, 0.1657, 0.0134], ["C", 0.8334, 0.5015, 0.0136], ["C", 0.0001, 0.8367, 0.0125], ["C", 0.9995, 0.3351, 0.0141], ["Si", 0.1664, 0.6669, 0.0527], ["Si", 0.3331, 0.0002, 0.054], ["Si", 0.1668, 0.1666, 0.0531], ["Si", 0.3334, 0.4997, 0.0524], ["Si", 0.4991, 0.8322, 0.053], ["Si", 0.4999, 0.3339, 0.0537], ["Si", 0.6671, 0.6664, 0.052], ["Si", 0.8329, 0.9991, 0.0534], ["Si", 0.6662, 0.1664, 0.0536], ["Si", 0.8334, 0.5007, 0.0531], ["Si", 0.9996, 0.8338, 0.0528], ["Si", 0.0001, 0.3341, 0.0535], ["C", 0.1667, 0.5, 0.0665], ["C", 0.3333, 0.8333, 0.0665], ["C", 0.1667, 1.0, 0.0665], ["C", 0.3333, 0.3333, 0.0665], ["C", 0.5, 0.6667, 0.0665], ["C", 0.5, 0.1667, 0.0665], ["C", 0.6667, 0.5, 0.0665], ["C", 0.8333, 0.8333, 0.0665], ["C", 0.6667, 1.0, 0.0665], ["C", 0.8333, 0.3333, 0.0665], ["C", 0.0, 0.6667, 0.0665], ["C", 0.0, 0.1667, 0.0665], ["Si", 0.1667, 0.5, 0.1066], ["Si", 0.3333, 0.8333, 0.1066], ["Si", 0.1667, 1.0, 0.1066], ["Si", 0.3333, 0.3333, 0.1066], ["Si", 0.5, 0.6667, 0.1066], ["Si", 0.5, 0.1667, 0.1066], ["Si", 0.6667, 0.5, 0.1066], ["Si", 0.8333, 0.8333, 0.1066], ["Si", 0.6667, 1.0, 0.1066], ["Si", 0.8333, 0.3333, 0.1066], ["Si", 0.0, 0.6667, 0.1066], ["Si", 0.0, 0.1667, 0.1066], ["C", 0.1667, 0.6667, 0.1199], ["C", 0.3333, 0.0, 0.1199], ["C", 0.1667, 0.1667, 0.1199], ["C", 0.3333, 0.5, 0.1199], ["C", 0.5, 0.8333, 0.1199], ["C", 0.5, 0.3333, 0.1199], ["C", 0.6667, 0.6667, 0.1199], ["C", 0.8333, 0.0, 0.1199], ["C", 0.6667, 0.1667, 0.1199], ["C", 0.8333, 0.5, 0.1199], ["C", 0.0, 0.8333, 0.1199], ["C", 0.0, 0.3333, 0.1199], ["Si", 0.1667, 0.6667, 0.1599], ["Si", 0.3333, 0.0, 0.1599], ["Si", 0.1667, 0.1667, 0.1599], ["Si", 0.3333, 0.5, 0.1599], ["Si", 0.5, 0.8333, 0.1599], ["Si", 0.5, 0.3333, 0.1599], ["Si", 0.6667, 0.6667, 0.1599], ["Si", 0.8333, 0.0, 0.1599], ["Si", 0.6667, 0.1667, 0.1599], ["Si", 0.8333, 0.5, 0.1599], ["Si", 0.0, 0.8333, 0.1599], ["Si", 0.0, 0.3333, 0.1599], ["C", 1.0, 0.5, 0.1731], ["C", 0.1667, 0.8333, 0.1731], ["C", 0.0, 0.0, 0.1731], ["C", 0.1667, 0.3333, 0.1731], ["C", 0.3333, 0.6667, 0.1731], ["C", 0.3333, 0.1667, 0.1731], ["C", 0.5, 0.5, 0.1731], ["C", 0.6667, 0.8333, 0.1731], ["C", 0.5, 1.0, 0.1731], ["C", 0.6667, 0.3333, 0.1731], ["C", 0.8333, 0.6667, 0.1731], ["C", 0.8333, 0.1667, 0.1731], ["Si", 1.0, 0.5, 0.2132], ["Si", 0.1667, 0.8333, 0.2132], ["Si", 0.0, 0.0, 0.2132], ["Si", 0.1667, 0.3333, 0.2132], ["Si", 0.3333, 0.6667, 0.2132], ["Si", 0.3333, 0.1667, 0.2132], ["Si", 0.5, 0.5, 0.2132], ["Si", 0.6667, 0.8333, 0.2132], ["Si", 0.5, 1.0, 0.2132], ["Si", 0.6667, 0.3333, 0.2132], ["Si", 0.8333, 0.6667, 0.2132], ["Si", 0.8333, 0.1667, 0.2132], ["C", 0.1667, 0.6667, 0.2265], ["C", 0.3333, 0.0, 0.2265], ["C", 0.1667, 0.1667, 0.2265], ["C", 0.3333, 0.5, 0.2265], ["C", 0.5, 0.8333, 0.2265], ["C", 0.5, 0.3333, 0.2265], ["C", 0.6667, 0.6667, 0.2265], ["C", 0.8333, 0.0, 0.2265], ["C", 0.6667, 0.1667, 0.2265], ["C", 0.8333, 0.5, 0.2265], ["C", 0.0, 0.8333, 0.2265], ["C", 0.0, 0.3333, 0.2265], ["H", 0.1667, 0.6667, 0.2491], ["H", 0.3333, 0.0, 0.2491], ["H", 0.1667, 0.1667, 0.2491], ["H", 0.3333, 0.5, 0.2491], ["H", 0.5, 0.8333, 0.2491], ["H", 0.5, 0.3333, 0.2491], ["H", 0.6667, 0.6667, 0.2491], ["H", 0.8333, 0.0, 0.2491], ["H", 0.6667, 0.1667, 0.2491], ["H", 0.8333, 0.5, 0.2491], ["H", 0.0, 0.8333, 0.2491], ["H", 0.0, 0.3333, 0.2491], ["O", 0.407, 0.0102, 0.8022], ["Si", 0.6652, 0.2582, 0.8382], ["O", 0.6562, 0.1834, 0.6983], ["O", 0.4087, 0.9147, 0.6976], ["Ga", 0.5275, 0.1447, 0.9023], ["Si", 0.5417, 0.0539, 0.6796], ["O", 0.5322, 0.5675, 0.71], ["N", 0.6042, 0.6047, 0.767], ["O", 0.3832, 0.6874, 0.802], ["O", 0.0183, 0.5039, 0.6134], ["O", 0.5635, 0.1764, 0.865], ["Ga", 0.8305, 0.0843, 0.8064], ["O", 0.8261, 0.7505, 0.7277], ["Ga", 0.566, 0.415, 0.7682], ["Ga", 0.6356, 0.9637, 0.7532], ["O", 0.4079, 0.2386, 0.7725], ["O", 0.6316, 0.3065, 0.6152], ["O", 0.9519, 0.1729, 0.9209], ["Si", 0.5761, 0.5941, 0.8639], ["N", 0.3636, 0.1687, 0.9642], ["Si", 0.3362, 0.5567, 0.8251], ["O", 0.9612, 0.9448, 0.8795], ["O", 0.8862, 0.6328, 0.9058], ["O", 0.3245, 0.6604, 0.9636], ["O", 0.5148, 0.7189, 0.6637], ["Ga", 0.9263, 0.3478, 0.6391], ["O", 0.6489, 0.7529, 0.882], ["Si", 0.3319, 0.0064, 0.9511], ["Ga", 0.148, 0.2128, 0.811], ["Ga", 0.9831, 0.6048, 0.6754], ["Ga", 0.0072, 0.8052, 0.716], ["O", 0.0157, 0.0064, 0.6173], ["O", 0.9836, 0.778, 0.6753], ["O", 0.8684, 0.6755, 0.9637], ["O", 0.4468, 0.4609, 0.879], ["O", 0.8406, 0.1645, 0.9677], ["O", 0.5214, 0.607, 0.8314], ["Ga", 0.1903, 0.6777, 0.6293], ["Ga", 0.5663, 0.7106, 0.7932], ["Ga", 0.56, 0.8731, 0.885], ["N", 0.3239, 0.4137, 0.6679], ["O", 0.5609, 0.2877, 0.8164], ["O", 0.837, 0.1924, 0.6155], ["Ga", 0.1598, 0.2393, 0.647], ["Si", 0.5157, 0.3257, 0.9511], ["Ga", 0.1709, 0.401, 0.6918], ["N", 0.6575, 0.9188, 0.7918], ["O", 0.064, 0.4591, 0.7487], ["O", 0.8312, 0.3347, 0.9037], ["O", 0.1541, 0.6816, 0.9236], ["O", 0.6211, 0.9916, 0.6599], ["N", 0.1947, 0.966, 0.7237], ["O", 0.1827, 0.3336, 0.6142], ["O", 0.9989, 0.1814, 0.783], ["Si", 0.4806, 0.1487, 0.6262], ["Si", 0.6561, 0.6873, 0.7344], ["O", 0.9699, 0.0828, 0.8309], ["O", 0.6574, 0.8423, 0.616], ["Ga", 0.982, 0.6281, 0.9412], ["O", 0.4924, 0.0322, 0.7456], ["O", 0.1878, 0.8723, 0.9658], ["O", 0.6964, 0.3949, 0.7477], ["O", 0.2624, 0.4054, 0.8083], ["Si", 0.8232, 0.1798, 0.9029], ["Si", 0.9846, 0.1698, 0.9539], ["O", 0.4726, 0.9865, 0.9659], ["Ga", 0.8382, 0.7588, 0.8867], ["Si", 0.6566, 0.8674, 0.6499], ["Si", 0.3349, 0.93, 0.7288], ["Ga", 0.4616, 0.7184, 0.7017], ["O", 0.8219, 0.6481, 0.6165], ["O", 0.1417, 0.2351, 0.8714], ["O", 0.4951, 0.0196, 0.6121], ["O", 0.3994, 0.2786, 0.707], ["O", 0.6573, 0.3352, 0.967], ["O", 0.2525, 0.1272, 0.8175], ["Si", 0.4019, 0.159, 0.8027], ["Si", 0.2768, 0.6399, 0.9297], ["O", 0.2615, 0.7686, 0.7438], ["Si", 0.9862, 0.0961, 0.8663], ["O", 0.8402, 0.4447, 0.6571], ["O", 0.6596, 0.8482, 0.9645], ["O", 0.1326, 0.3079, 0.9657], ["O", 0.0241, 0.6305, 0.7151], ["Ga", 0.6596, 0.2252, 0.7352], ["O", 0.5451, 0.3122, 0.9182], ["O", 0.4948, 0.8657, 0.8508], ["O", 0.8105, 0.4038, 0.8471], ["O", 0.4999, 0.462, 0.9636], ["O", 0.9893, 0.4945, 0.9652], ["O", 0.3471, 0.164, 0.6138], ["O", 0.0296, 0.3014, 0.6641], ["O", 0.355, 0.0053, 0.9181], ["Ga", 0.8119, 0.4702, 0.8824], ["O", 0.7297, 0.5928, 0.8631], ["O", 0.4376, 0.773, 0.9171], ["O", 0.7881, 0.1596, 0.7474], ["O", 0.9922, 0.0276, 0.965], ["O", 0.601, 0.4582, 0.6683], ["O", 0.8515, 0.1253, 0.8725], ["Ga", 0.7047, 0.487, 0.6373], ["O", 0.1142, 0.2509, 0.7196], ["Si", 0.4684, 0.4238, 0.6882], ["Ga", 0.5184, 0.9435, 0.8167], ["Ga", 0.2097, 0.1367, 0.7084], ["O", 0.5104, 0.501, 0.6151], ["O", 0.1267, 0.0876, 0.6704], ["Ga", 0.3971, 0.5534, 0.6371], ["Si", 0.1491, 0.6075, 0.7318], ["O", 0.7078, 0.1485, 0.8209], ["O", 0.149, 0.6144, 0.665], ["O", 0.2603, 0.5475, 0.8545], ["O", 0.2618, 0.5813, 0.7107], ["O", 0.8033, 0.8929, 0.6636], ["O", 0.1666, 0.823, 0.6149], ["Ga", 0.2592, 0.4238, 0.8824], ["Ga", 0.9754, 0.9159, 0.6523], ["N", 0.3376, 0.6569, 0.6153], ["Ga", 0.9948, 0.2626, 0.7491], ["Ga", 0.5713, 0.9164, 0.9424], ["O", 0.4665, 0.1234, 0.6594], ["N", 0.6003, 0.8131, 0.7293], ["O", 0.2407, 0.4877, 0.9164], ["N", 0.6457, 0.0444, 0.9106]]}, "definitions": "The barrier for holes is the channel's valence edge less the insulator's, and that for electrons is the insulator's conduction edge less the channel's. By our own rule, the glass's valence edge passes over one filled level for every 20 anions, which in oxides usually puts it 0.2 to 0.7 eV under the highest, and with nitrogen can put it further. Its conduction edge passes over up to as many empty levels that are spread over fewer than ten atoms.", "run_times": ["r²SCAN and HSE06 on the channel's crystal (8 atoms): 8 s on 16 vCPUs (Intel Xeon).", "melt, quench and vibrations of the glass with PET-MAD, 6 runs (118 atoms): 1,770 to 1,941 s each on 4 vCPUs (Intel Xeon).", "r²SCAN relaxation of the glass in the DFT code, 6 runs (118 atoms): 139 to 835 s each on 16 vCPUs (AMD EPYC).", "levels of the glass in the DFT code, once with HSE06 and twice with dielectric-dependent PBE0, 6 runs (118 atoms): 294 to 612 s each on 16 vCPUs (AMD EPYC).", "melt and quench of the insulator on the channel with PET-MAD, 10 runs (292 atoms): 551 to 3,168 s each on 16 vCPUs (AMD EPYC, Intel Xeon).", "r²SCAN relaxation of the stack in the DFT code, 10 runs (388 atoms): 219 to 612 s each on 16 vCPUs (Intel Xeon)."]}